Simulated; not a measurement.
{"formula": "Y4FeAu", "space_group": "C2/c", "property": "a calculation that gave no result", "of": {"calculation": "a Mössbauer calculation", "settings": {"element": "Fe"}}, "method": {"name": "a Mössbauer calculation, for the crystal as relaxed in r²SCAN", "program": "dft"}, "notes": ["The remaining notes are on the crystal's structure and ground state.", "r²SCAN puts the magnetic metals Cr, Fe and Co too low in energy beside many of their compounds, so one that has been made can seem unstable, most of all where that element is among its competing phases.", "r²SCAN can give a metal moments that are too large, or that the real one lacks, and can choose the wrong order."], "structure": {"cell": {"a": 9.019, "b": 13.225, "c": 6.321, "beta": 122.23}, "sites": [["Y", "8f", 0.1219, 0.1752, 0.0975], ["Y", "8f", 0.2067, 0.4353, 0.2843], ["Fe", "4e", 0, 0.9994, 0.25], ["Au", "4e", 0, 0.6332, 0.25]], "relaxed_in": "r²SCAN", "starting_structure": "a calculated one from the Alexandria database"}, "ground_state": {"method": "r²SCAN", "program": "dft", "energy_above_hull_meV_per_atom": 125, "magnetic_order": "antiferromagnetic"}, "notes_on_the_results": {"notes": ["The electrons settled in another state when they were calculated again."]}, "run_times": {"this_calculation": ["r²SCAN single point with electric field gradients, 3 runs (24 atoms, 320 k-points, spin-polarised): 8.0 to 20 min each on 16 vCPUs, summing to 45 min."]}}